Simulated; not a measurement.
{"formula": "Cs2Pd3ThS6", "space_group": "Fmmm", "property": "relaxed structure and formation energy", "method": {"name": "r²SCAN+rVV10", "program": "our DFT code"}, "notes": ["A learned potential took the relaxation's first steps, and DFT finished it. No distortion of lower symmetry was looked for, except any that an order of spins or orbitals brings, so the crystal may be unstable against one.", "The values with spin–orbit coupling rest on a further run, with no atom moved. All the others leave it out. In our tests on ThN and ThTe, the coupling raised the formation energy by 0.01 eV per atom in our DFT code, but by 0.06 and 0.03 in VASP.", "The hull is built from a list of measured and predicted phases of these elements, in the same method. Most of those were relaxed by a learned potential and then loosely by DFT, which in a few left the potential's cell as it was.", "In our tests the cohesive energies of 22 transition metals missed by 0.4 eV per atom on average, and a compound carries its elements' errors in proportion.", "In our tests the cohesive energies of Th to Cm missed by up to 1 eV per atom.", "A label such as Cs1 counts that element's sites, in the structure's order.", "The formation energy is relative to bcc Cs, fcc Pd (ferromagnetic in r²SCAN+rVV10, unlike the real metal; the moments lower that metal by about 10 meV per Pd atom), fcc Th and orthorhombic S₈.", "Our list of phases has no other structure of this formula, so none was compared.", "Thorium has no stable isotope, so this crystal is radioactive.", "The gap in r²SCAN+rVV10 is typically 20 to 30% too narrow, by our tests."], "values": {"formation_energy_eV_per_atom": -1.26, "energy_above_hull_meV_per_atom": 0, "cohesive_energy_eV_per_atom": 4.57, "band_gap_eV": 1.5, "gap_is_direct": false, "least_direct_gap_eV": 1.56, "density_g_per_cm3": 5.23, "volume_Å3_per_atom": 26.68, "magnetic_order": "none", "formation_energy_with_spin_orbit_eV_per_atom": -1.26, "band_gap_with_spin_orbit_eV": 1.49, "least_direct_gap_with_spin_orbit_eV": 1.55, "dimensions_of_bonding": 3, "is_polar": false, "nearest_neighbours_Å": {"Pd–S": 2.35, "Th–S": 2.8, "Cs–S": 3.41}, "neighbours": {"Cs1": "8 S at 3.41 Å", "Cs2": "10 S (2 at 3.70, 4 at 3.74 and 4 at 3.81 Å)", "Pd1 and Pd2": "4 S at 2.35 to 2.37 Å, 2 Pd at 3.12 to 3.15 Å and 2 Th at 3.39 to 3.44 Å [PdS₄ square, angles 85 to 94°]", "Th": "6 S (4 at 2.80 and 2 at 2.83 Å) and 6 Pd (2 at 3.39, 2 at 3.40 and 2 at 3.44 Å) [distorted ThS₆ trigonal prism]", "S1 and S2": "2 Pd at 2.35 to 2.37 Å (83 to 84° apart), 1 Th at 2.80 to 2.83 Å and 3 Cs at 3.41 to 3.81 Å"}, "lowest_mixture_of_other_formulas": [{"formula": "Cs2Pd3S4", "space_group": "Fmmm", "share_of_atoms": 0.75, "formation_energy_eV_per_atom": -0.896, "structure_is_from": "the Materials Project"}, {"formula": "ThS2", "space_group": "Pnma", "share_of_atoms": 0.25, "formation_energy_eV_per_atom": -2.329, "structure_is_from": "the Materials Project"}], "energy_above_that_mixture_meV_per_atom": -6}, "structure": {"cell": {"a": 9.92, "b": 14.973, "c": 17.247}, "sites": [["Cs", "8f", 0.25, 0.25, 0.25], ["Cs", "8h", 0, 0.2052, 0], ["Pd", "8g", 0.3193, 0, 0], ["Pd", "16n", 0.159, 0, 0.1553], ["Th", "8i", 0, 0, 0.3327], ["S", "16m", 0, 0.1064, 0.1969], ["S", "32p", 0.1974, 0.1079, 0.4016]], "relaxed_in": "r²SCAN+rVV10", "before_relaxation": {"source": "a guess, made by putting other elements into another crystal's structure, and relaxing or resizing it with learned potentials", "space_group": "Fmmm", "cell": {"a": 10.01, "b": 15.225, "c": 17.313}, "sites": [["Cs", "8f", 0.25, 0.25, 0.25], ["Cs", "8h", 0, 0.2028, 0], ["Pd", "8g", 0.3172, 0, 0], ["Pd", "16n", 0.1583, 0, 0.156], ["Th", "8i", 0, 0, 0.333], ["S", "16m", 0, 0.1048, 0.1981], ["S", "32p", 0.1978, 0.1057, 0.4007]]}}, "notes_on_the_results": {"notes": ["Through its 4 S, each Pd shares edges with 2 Pd and 2 Th. Through its 6 S, Th shares edges with 6 Pd. That count leaves out Cs.", "The relaxed crystal is itself among the listed phases, one built by analogy with a form of Cs₂Pd₃US₆.", "No moments survive from a start with parallel spins.", "The band gap is indirect, from a point near k = (0.67, 0, 0) to the zone-boundary point k = (0, 1, 1). At their nearest, the two edges' k-points lie 0.21 Å⁻¹ apart. The least direct gap lies at a point near k = (0.37, 0, 0.78). Here k is in the reciprocal axes of the conventional cell."], "on_the_method": {"known_error": "On compounds with a large volume per atom in our tests, it missed measured formation enthalpies by 0.06 eV per atom and volumes by 1.7% on average. Its competing phases and elements may have used any of our builds. Put on one zero, their energies agreed within 0.13 meV per atom in nine of ten, but about one magnetic run in fifty ended in another state."}}, "run_times": {"relaxation_and_ground_state": ["The learned potential PET-MAD, first guess at the structure, which DFT may not use (24 atoms): 9 s on 4 vCPUs (Intel Xeon).", "Our DFT code, r²SCAN+rVV10 single point, 2 runs (24 atoms): 17 s (16 k-points, spin-polarised) and 21 s (72 k-points) on 16 vCPUs (Intel Xeon).", "Our DFT code, r²SCAN+rVV10 single point (24 atoms, 16 k-points): 24 s on 4 vCPUs (Intel Xeon).", "Our DFT code, r²SCAN+rVV10 relaxation (24 atoms, 16 k-points, 6 steps): 40 s on 16 vCPUs (Intel Xeon).", "Our DFT code, r²SCAN+rVV10 single point with band energies, 3 runs (24 atoms, 16 k-points): from 12 s (bands at 13 k-points) to 30 s (bands at 45 k-points) on 16 vCPUs (Intel Xeon), summing to 67 s.", "Our DFT code, r²SCAN+rVV10+SOC single point with band energies (24 atoms, 16 k-points, bands at 12 k-points): 46 s on 16 vCPUs (Intel Xeon).", "Together these used 53 vCPU-minutes."]}}